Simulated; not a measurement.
{"formula": "C18H16CuNa2O16", "space_group": "P-1", "property": "magnetic ordering temperature, exchange couplings and magnons", "method": {"name": "r²SCAN+rVV10 fit to collinear orders' energies, with a classical Monte Carlo", "program": "The DFT code and UppASD 6.0.2", "known_error": "Our tests had too few crystals with such spins to give its error."}, "notes": ["These values belong to the calculated collinear order, which may well not be the real one, and another order would have others.", "The couplings are from the energies of collinear orders, with the relaxed crystal held. 14 runs were made, in cells of up to 106 atoms. The k-meshes have 12 to 16 points.", "This fit gave KCuF₃ five times its measured temperature, so with spins on Cu its temperatures may be far too high.", "The Curie–Weiss temperature is much rougher than an ordering temperature, and can have the wrong sign where couplings compete.", "A coupling's neighbours are the number of such pairs that an atom of its first site has, on average.", "With the same couplings, quantum spins S would have mean-field and Curie–Weiss temperatures (S + 1)/S times as large as these classical ones.", "The remaining notes are on the crystal's structure and ground state.", "r²SCAN binds monovalent Cu in oxides too weakly against divalent Cu and the metal, by about 0.1 eV for each Cu atom in our test against measurement. So it makes Cu₂O unstable against CuO and Cu, though the real one is stable.", "Without a U, the gap in r²SCAN+rVV10 of a compound with moments on an open d shell can be several times too narrow.", "r²SCAN+rVV10 can choose the wrong magnetic order, or give one to a crystal that really has none."], "caution": "Some of these results are doubtful; see the notes after them.", "structure": {"cell": {"a": 6.736, "b": 6.783, "c": 11.875, "alpha": 105.26, "beta": 93.48, "gamma": 108.53}, "sites": [["Na", "2i", 0.3847, 0.3503, 0.8762], ["Cu", "1a", 0, 0, 0], ["H", "2i", 0.0145, 0.394, 0.7714], ["H", "2i", -0.0029, 0.7019, 0.5841], ["H", "2i", 0.0605, 0.8408, 0.2112], ["H", "2i", 0.1693, 0.4705, 0.0934], ["H", "2i", 0.129, 0.2137, 0.6352], ["H", "2i", 0.1905, 0.6834, 0.413], ["H", "2i", 0.2176, 0.6585, 0.0358], ["H", "2i", 0.2326, 0.1533, 0.3555], ["C", "2i", 0.1462, 0.8011, 0.81], ["C", "2i", 0.1655, 0.732, 0.5976], ["C", "2i", 0.2726, 0.7219, 0.5015], ["C", "2i", 0.2733, 0.7835, 0.711], ["C", "2i", 0.3923, 0.1437, 0.1528], ["C", "2i", 0.4003, 0.2493, 0.5869], ["C", "2i", 0.4012, 0.1838, 0.3683], ["C", "2i", 0.4897, 0.7626, 0.5181], ["C", "2i", 0.4925, 0.8267, 0.7286], ["O", "2i", -0.0076, 0.639, 0.8106], ["O", "2i", 0.046, 0.2579, 0.7575], ["O", "2i", 0.1951, 0.9882, 0.8848], ["O", "2i", 0.2034, -0.0029, 0.1232], ["O", "2i", 0.195, 0.2089, 0.5609], ["O", "2i", 0.253, 0.5325, 0.0388], ["O", "2i", 0.4776, 0.2624, 0.0942], ["O", "2i", 0.492, 0.2909, 0.6869]], "relaxed_in": "r²SCAN+rVV10", "starting_structure": "a measured one from the Crystallography Open Database"}, "values": {"curie_temperature_K": null, "mean_field_temperature_K": 0.2, "curie_weiss_temperature_K": 0.2, "model_keeps_the_order": true, "magnon_bandwidth_meV": 0.21, "mean_spins_with_what_they_induce_μB": {"Cu": 1.0}, "chief_couplings": [{"pair": "Cu–Cu", "distance_Å": 6.74, "neighbours": 2, "J_meV": 0.03}]}, "ground_state": {"method": "r²SCAN+rVV10", "program": "dft", "energy_above_hull_meV_per_atom": 125, "magnetic_order": "ferromagnetic", "kind_of_order_is_decided_in_this_method": false}, "notes_on_the_results": {"notes": ["They are fitted to E = −Σ J e·e over pairs of unit vectors, so a positive J favours parallel spins. There are 4 couplings, out to 11.9 Å, which take in those of longer bonds. Of the couplings, 3 are too small to tell from none, and taken as none. The fit misses the energies by 0.00 meV per spin, where those energies span 0.05 meV per spin.", "All of one atom's couplings add up to: Cu +0.05 meV.", "In the model this order is stable against every small turn, so no spiral, canting or other order lies lower.", "In a classical Monte Carlo (UppASD) it orders at 0.01 K, against 0.20 K in mean field. Its couplings of over a twentieth of the strongest join the spins only into chains. The Monte Carlo's figure then rests on what little holds the order together, and on the shape of the sample that was simulated, so it isn't given as a value. Whether and where the real crystal orders would also depend on quantum fluctuations and on the anisotropy, which is left out.", "The magnons are from linear spin-wave theory without anisotropy, and some spins twist almost freely, at least in one direction, so no stiffness is given for the long waves.", "The remaining notes are on the crystal's structure and ground state.", "Its volume ends 5% smaller than in the measured structure from which it began.", "The magnetic order is undecided, since the lowest states are too close to rank with confidence."]}, "run_times": {"this_property": ["r²SCAN+rVV10 single point, 14 runs (106 atoms, spin-polarised): from 23 s (12 k-points) to 42 s (16 k-points) on 16 vCPUs (AMD EPYC), summing to 7.1 min.", "UppASD, classical Heisenberg Monte Carlo temperature scan with the model's ground state and spin waves (1 spin and 1 coupling per cell, supercells of some thousands of spins): 23 s on 16 vCPUs (Intel Xeon).", "Together these used 2.0 vCPU-hours."]}}